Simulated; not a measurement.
{"what": "Modifying a surface, as before an etch: added S, on a rearranged form of bare C54-TiSi₂(001)", "coverage": "8 S atoms in the cell, which is 5.1 per nm², or 1 for each (1×1) cell of the unreconstructed face", "series": "The coverage changes, through 1, 6, 8, 12, 18 and 24 in the cell.", "method": "Plane-wave PAW DFT in our DFT code, with a smooth cutoff centred on 570 eV, a Γ-centred 3×3 mesh, a dipole correction, and Gaussian smearing of 0.2 eV, extrapolated to zero. Slabs and gases were relaxed in r²SCAN+rVV10. RPBE and rev-vdW-DF2 are single points on the r²SCAN+rVV10 structures and lattice, and of those only rev-vdW-DF2 has dispersion. The cell keeps the untreated lattice, so a modified layer can be strained. Energies have no zero-point, thermal or spin–orbit terms, and none is a barrier. Each slab's energy had a search for lower electronic states, spin-polarised ones included. Each gas is the lowest of a few shapes, in each functional's own lowest spin, which needn't be the measured ground state.", "starting_surface": "Ti₃₂Si₆₄, over 156.7 Å². The slab was cut from the bulk crystal, with 4 atomic layers. The lowest 2 are held at the bulk's places. This four-layer slab takes a slight (2×1) distortion, which is calculated and not a measured one. All that, and any count in its name, describes the surface as it was first made. A further search with nothing added, on learned potentials and then in DFT, found a rearranged form, which is the start here. Its energy against the first, in eV a cell, is -1.05 in r²SCAN+rVV10, -0.67 in RPBE and -0.69 in rev-vdW-DF2. Back bonds broken: 12 Si–Ti and 5 Si–Si. New ones: 1 Ti–Ti, 6 Si–Si and 7 Si–Ti. Atoms other than H, N, O, S and halogens that lie over 1.2 Å from the first places that they best match: 5 Si (up to 3.8 Å; 1 lifted, by up to 1.5) and 2 Ti (up to 3.9 Å). Its top, from which heights count, lies 1.5 Å above the first form's. A real surface needn't have this form.", "search": "Basin hopping with short anneals, on the learned potentials PET-MAD-XS and PET-MAD-S (1.6), which have no spin, tried 7,418 structures, with the added atoms on the surface, in its bonds and beneath it. From the lowest, 400 more were tried on another learned potential. The lowest from a search that began on the surface as it was first made was a start and a candidate too. The lowest structures at a neighbouring coverage (after a further search) and with other added elements were also tried here, first on a learned potential. The surface's own atoms could move, but none was added or lost. A structure didn't count if a molecule had come off, if two like added atoms had bonded, if one lay among the held atoms, or if it stood over 6 Å above the starting top. DFT calculated 22 of them and relaxed 11, with PET-MAD-S choosing the optimiser's steps. DFT ranked them without spin, apart from the few that had a search for lower states, and then tried 20 of the others again with spin. The lowest in this cell needn't be the real surface's form, nor one that it can reach.", "known_errors": "This surface's values haven't been checked against measurements. On elemental metals, r²SCAN+rVV10 overbound 14 measured adatoms by a mean 12% of their bonds (0.41 eV), and RPBE erred by 5%. Against nine measured enthalpies of reactions among main-group gases, the bare electronic energies were off by a mean 2% (0.16 eV) in r²SCAN+rVV10, 8% in RPBE, 5% in rev-vdW-DF2 and 2% in HSE06. Against four of tungsten's fluorides, which also lack spin–orbit coupling, r²SCAN+rVV10 overbound by a mean 7% (0.9 eV). Removal energies haven't been checked against measurements, and aren't etch rates. They can jump by several eV between coverages, with how well the hole heals. Of about 1,600 whose remaining atoms another calculation also reached, a fifth were over 10% lower with the rest in its lowest known form. RPBE's removal energies can be far below the others'. In one test each on Si, TiN and HfO₂, relaxing the slabs in RPBE at its own volume raised them by 1, 5 and 19% (up to 0.65 eV), which closed under a fifth of that difference. A second search, twice as hard and from another seed, ended over 0.05 eV a cell above or below the first in 3 of 78 plain overlayers, and in 33 of 76 rebuilt layers. Those 33 differed by a median 3% of the mean reaction energy (0.04 eV), and four by over 10%. On the same structures and one k-point, VASP differed from our DFT code by a mean 0.7% in both 173 reaction energies (0.01 eV) and 100 removal energies (0.03 eV). Lower structures can still have been missed. A rebuilt layer's shift of levels depends on the structure that its search ended in, which all the methods share. In 76 such layers a second search moved it by a mean 22% (0.24 eV) in r²SCAN+rVV10, and by up to 2 eV, with a change of sign. It moved 78 plain overlayers' shifts by a mean 4%, and seven of those by 0.05 to 0.5 eV.", "lowest_structure_in_r²SCAN+rVV10": "Back bonds broken in the cell: 19. Added atoms that lie beneath a neighbour: 0. Atoms other than H, N, O, S and halogens that lie over 1.2 Å from the starting places that they best match: 4 Si (up to 2.8 Å) and 2 Ti (up to 3.8 Å). New bonds among the surface's own atoms: 10 Si–Ti and 9 Si–Si. These changes count from the rearranged start. Of the back bonds of the surface as it was first made it breaks fewer (8), so some may only undo that rearrangement.", "reaction_energies_eV (negative is downhill)": [{"reaction": "1/2 S₂(g) → S(surface)", "mean_from_the_starting_surface": {"r²SCAN+rVV10": -2.82, "RPBE": -2.26, "rev-vdW-DF2": -2.72}, "methods_on_its_sign": "they agree", "mean_from_6_to_8_in_the_cell": {"r²SCAN+rVV10": -2.68, "RPBE": -2.25, "rev-vdW-DF2": -2.64}}, {"reaction": "S(g) → S(surface)", "mean_from_the_starting_surface": {"r²SCAN+rVV10": -5.24, "RPBE": -4.61, "rev-vdW-DF2": -5.19}, "methods_on_its_sign": "they agree"}, {"reaction": "H₂S(g) → S(surface) + H₂(g)", "mean_from_the_starting_surface": {"r²SCAN+rVV10": -2.0, "RPBE": -1.5, "rev-vdW-DF2": -1.96}, "methods_on_its_sign": "they agree"}], "taking_off_an_atom": {"about": "The energy to take one atom of the surface into the gas, alone or with ligands from within 5 Å. PET-MAD-S ranked up to 12 unlike atoms that have enough within that reach, mostly with only their own and the nearest others, and DFT relaxed what the easiest of those left behind. That had no further search, so each value is an upper bound on its reaction's energy in this cell. A lone atom was taken from a modified site. Bonds and moves are net changes, since a like atom can drop into the hole. Only these products were tried.", "from_this_surface": [{"leaves_as": "Ti(g)", "its_unpaired_electrons_in_r²SCAN+rVV10": 4, "energy_eV": {"r²SCAN+rVV10": 6.58, "RPBE": 6.22, "rev-vdW-DF2": 6.9}, "methods_on_the_sign": "they agree", "bonds_cut": {"Si–Ti": 7, "Ti–S": 2}, "atoms_tried": 1, "largest_move_of_the_rest_Å": 0.39}, {"leaves_as": "SiS(g)", "its_unpaired_electrons_in_r²SCAN+rVV10": 0, "energy_eV": {"r²SCAN+rVV10": 4.73, "RPBE": 3.65, "rev-vdW-DF2": 4.37}, "methods_on_the_sign": "they agree", "bonds_cut": {"Si–Ti": 4, "Si–Si": 3, "Ti–S": 2, "Si–S": 1}, "net_bonds_gained_by_the_rest": {"Si–Ti": 1, "Si–Si": 1, "Si–S": -1}, "its_ligands": "It had 1 of its 1 ligand already.", "atoms_tried": 3, "largest_move_of_the_rest_Å": 1.13}], "from_the_starting_surface": [{"leaves_as": "Ti(g)", "its_unpaired_electrons_in_r²SCAN+rVV10": 4, "energy_eV": {"r²SCAN+rVV10": 6.74, "RPBE": 6.46, "rev-vdW-DF2": 7.1}, "methods_on_the_sign": "they agree", "bonds_cut": {"Ti–Ti": 1, "Si–Ti": 6}, "atoms_tried": 8, "largest_move_of_the_rest_Å": 0.59}]}, "the_modified_layer": {"about": "All in r²SCAN+rVV10, as means over each group. For the surface's own atoms, two numbers are the values before and after the modification. Bonds are judged by distance. A back bond joins two of the starting surface's atoms, other than H and terminal groups, and counts as broken once it's 25% longer or another atom has gone into it. ICOHP (more negative for a stronger covalent bond, and not a bond energy) and the bond order ICOBI come from our DFT code's own, still provisional projection, and compare only between bonds of the same elements. Bader's charges are left out where their basins are in doubt. Löwdin's depend on the projection, and show only trends.", "added_atoms": [{"atoms": "8 S, bonded to 2 Si and 2 Ti", "height_over_those_Å": 1.61, "Bader_charge_e": -1.31, "Löwdin_charge_e": -0.28, "S–Ti": {"length_Å": 2.833, "ICOHP_eV": -1.12, "ICOBI": 0.26}, "S–Si": {"length_Å": 2.26, "range_Å": [2.23, 2.29], "ICOHP_eV": -4.86, "ICOBI": 0.67}}], "lowest_and_highest_added_atom_over_the_starting_top_Å": [-0.13, 0.19], "mean_distance_to_the_nearest_like_added_atom_Å": {"S": 4.14}, "the_surface's_atoms": [{"atoms": "16 Si, bonded to 1 S of the added atoms", "rise_Å": -0.24, "Bader_charge_e": [-0.61, 0.0], "change_of_Löwdin_charge_e": 0.23, "back_bonds_an_atom": {"before": 5.5, "kept": 4.2, "broken": 1.2, "new": {"Ti": 0.9, "Si": 1.1}}, "kept_back_bonds": {"to": "Si, Ti", "length_Å": [2.588, 2.599], "ICOHP_eV": [-2.61, -2.26], "ICOBI": [0.456, 0.364]}}, {"atoms": "8 Ti, bonded to 2 S of the added atoms", "rise_Å": 0.02, "Bader_charge_e": [1.25, 1.29], "change_of_Löwdin_charge_e": -0.02, "back_bonds_an_atom": {"before": 6.8, "kept": 5.4, "broken": 1.4, "new": {"Si": 1.9}}, "kept_back_bonds": {"to": "Si, Ti", "length_Å": [2.633, 2.662], "ICOHP_eV": [-1.9, -1.63], "ICOBI": [0.41, 0.337]}}], "broken_back_bonds_in_the_cell": 19}, "levels_eV": {"work_function_before_and_after": {"r²SCAN+rVV10": [4.5, 4.6], "RPBE": [4.3, 4.42], "rev-vdW-DF2": [4.58, 4.74]}, "its_change": {"r²SCAN+rVV10": 0.09, "RPBE": 0.12, "rev-vdW-DF2": 0.15}}, "other_structures": {"others_that_r²SCAN+rVV10_relaxed_to_within_0.01_to_0.2_eV_a_cell": 2, "some_with_other_sites_or_bonds (which needn't be the next lowest)": [{"r²SCAN+rVV10_energy_above_this_one_eV_a_cell": 0.02, "added_atoms": "4 S bonded to 2 Si and 1 Ti; 4 S bonded to 2 Si and 2 Ti. Broken bonds of the surface's own: 17. New ones: 17."}]}, "structure": {"about": "Relaxed in r²SCAN+rVV10, in Cartesian Å, and without its 48 deepest atoms.", "cell": [[12.547, 0.0, 0.0], [-1.763, 12.492, 0.0], [0.0, 0.0, 26.0]], "added": ["S 10.77 1.56 10.16", "S 7.18 4.68 10.16", "S 0.03 10.93 10.16", "S 3.61 7.81 10.16", "S 6.30 10.93 9.84", "S 9.88 7.81 9.84", "S 0.91 4.69 9.84", "S 4.48 1.56 9.84"], "others": ["Si 7.74 3.31 8.43", "Si 0.59 9.55 8.43", "Si 11.32 0.19 8.43", "Si 4.16 6.43 8.43", "Si 10.20 2.94 8.43", "Si 3.04 9.18 8.43", "Si 6.62 6.06 8.42", "Si -0.53 12.30 8.42", "Ti 0.33 2.32 8.42", "Ti 10.45 10.17 8.42", "Ti 5.06 3.93 8.42", "Ti 1.48 7.05 8.42", "Ti 5.72 8.57 8.42", "Ti 2.15 11.69 8.42", "Ti 9.30 5.44 8.42", "Ti 8.64 0.80 8.42", "Si 2.85 1.67 8.32", "Si 8.24 7.91 8.32", "Si 11.82 4.79 8.32", "Si 4.67 11.04 8.32", "Si 2.54 4.58 8.32", "Si 7.93 10.83 8.32", "Si -1.04 7.70 8.32", "Si 6.12 1.46 8.32", "Ti 10.76 1.56 6.31", "Ti 7.18 4.68 6.31", "Ti 0.03 10.93 6.31", "Ti 3.60 7.81 6.31", "Si 0.01 3.66 6.29", "Si 3.59 0.54 6.29", "Si 5.40 9.90 6.29", "Si 8.98 6.78 6.29", "Si 1.80 5.71 6.29", "Si 10.77 8.83 6.29", "Si 5.38 2.59 6.29", "Si 7.19 11.96 6.29", "Ti 8.09 9.37 6.27", "Ti 2.70 3.12 6.27", "Ti 6.27 0.00 6.27", "Ti -0.88 6.25 6.27", "Si 4.48 5.19 6.25", "Si 8.06 2.06 6.25", "Si 9.87 11.43 6.25", "Si 0.90 8.31 6.25", "Si 9.88 4.18 6.25", "Si 0.91 1.06 6.25", "Si 2.73 10.43 6.25", "Si 6.30 7.30 6.25"]}, "run_times": ["r²SCAN+rVV10 relaxation of the starting surface in our DFT code, with other functionals' single points, 2 runs (96 atoms): 1,681 to 2,673 s each on 16 vCPUs (AMD EPYC, Intel Xeon).", "r²SCAN+rVV10 relaxations of a gas in our DFT code, with other functionals' single points, 6 runs (1 to 3 atoms): 29 to 671 s each on 8 vCPUs (AMD EPYC).", "r²SCAN+rVV10 relaxations with the treatment undone, in our DFT code (96 atoms): 329 s on 32 vCPUs (AMD EPYC).", "r²SCAN+rVV10 relaxations of the surfaces that products leave behind, in our DFT code, with other functionals' single points, 2 runs (95 to 102 atoms): 4,772 to 4,998 s each on 32 vCPUs (Intel Xeon).", "basin hopping on the learned potentials PET-MAD-XS and PET-MAD-S (1.6), 4 runs (104 atoms): 1,477 to 2,000 s each on 16 vCPUs (AMD EPYC, Intel Xeon).", "random changes to structures, with no calculation, 2 runs: 7 to 11 s each on 4 vCPUs (AMD EPYC).", "relaxations with a learned potential, and not DFT, 3 runs (104 atoms): 2 to 21 s each on one shared H100.", "r²SCAN+rVV10 relaxations of a coverage's candidates in our DFT code, with other functionals' single points, 2 runs (104 atoms): 7,651 to 11,569 s each on 32 vCPUs (Intel Xeon)."]}